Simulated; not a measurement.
{"formula": "CdGa2SnAs4", "space_group": "I-42m", "property": "Bader charges", "method": {"name": "r²SCAN+rVV10, with Bader's analysis of the density", "program": "our DFT code", "known_error": "In our tests on over 100 crystals, our DFT code's and VASP's mean charges of an element differed by 0.01 e in the median, and by about 0.3 e at most, in perchlorates, where our DFT code's match a calculation with all the electrons."}, "notes": ["A Bader charge is not an oxidation state: in a salt it's usually smaller, and in an alloy it also counts how the atoms share the space.", "Our own script averages the atoms' charges, and gives any maximum of the density on a bond between two like atoms of a non-metal or metalloid to those atoms.", "The values leave out spin–orbit coupling.", "The remaining notes are on the crystal's structure and ground state.", "The ground state's two gaps alone don't show whether spin–orbit coupling has inverted the bands.", "With spin–orbit coupling a gap in r²SCAN+rVV10 is usually too narrow, unless the bands are inverted, so it needn't be nearer the real one than the gap without."], "caution": "The crystal's structure or ground state is in some doubt; see the notes after the results.", "structure": {"cell": {"a": 5.852, "c": 11.732}, "sites": [["Cd", "2a", 0, 0, 0], ["Ga", "4d", 0, 0.5, 0.25], ["Sn", "2b", 0, 0, 0.5], ["As", "8i", 0.2502, 0.2502, 0.1346]], "relaxed_in": "r²SCAN+rVV10", "starting_structure": "a calculated one from the Alexandria database"}, "values": {"mean_charges_e": {"Cd": 0.53, "Ga": 0.77, "Sn": 0.83, "As": -0.72}, "mean_basin_volumes_Å3": {"Cd": 22.5, "Ga": 17.2, "Sn": 24.5, "As": 29.9}}, "ground_state": {"method": "r²SCAN+rVV10", "program": "our DFT code", "energy_above_hull_meV_per_atom": 24, "magnetic_order": "none"}, "notes_on_the_results": {"notes": ["The remaining notes are on the crystal's structure and ground state.", "In r²SCAN+rVV10, a gap as narrow as this crystal's is often half the real one, or less."]}, "run_times": {"this_property": ["Our DFT code, r²SCAN+rVV10 single point with Bader charges (8 atoms, 200 k-points): 23 s on 4 vCPUs (AMD EPYC)."]}}